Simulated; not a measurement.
{"formula": "MnCr2HfS6", "space_group": "R3", "property": "orbital make-up of the electronic states", "method": {"name": "r²SCAN, with Löwdin's projections of the states", "program": "our DFT code", "known_error": "In our tests on 61 crystals, our DFT code and VASP agreed within 0.05 eV on a centre and 1 point on a share nine times in ten, but another choice of orbitals often changes a share by 10 to 60% of itself, and typically moves a centre by 0.1 eV, or by 0.3 for an early metal's d and 0.7 for a metal's p."}, "notes": ["Our DFT code projects the states on free atoms' orbitals, made orthogonal by Löwdin's method, and our own script averages over energy, so counts and shares are approximate.", "A shell's centre is the mean energy of the middle 80% of its filled states, over all its element's atoms, and its marks are the means around their 10% and 90% points. Its count includes its share of the bonds, so a formally empty shell has one too.", "The shares of the highest filled and the lowest empty state are means over any states that are degenerate with them. Those within 0.3 eV can differ, since a flatter band nearby can outweigh that state.", "The rest of the states lies in shells that aren't named, such as most elements' outer s, or in no orbital, as between the atoms. Most metals' empty p shells aren't projected on, so their neighbours' counts and shares take in part of that weight.", "These states are calculated without spin–orbit coupling, which would split Hf 5d.", "The remaining notes are on the crystal's structure and ground state.", "r²SCAN can choose the wrong magnetic order, or give one to a crystal that really has none."], "caution": "The crystal's structure or ground state is in some doubt; see the notes after the results.", "structure": {"cell": {"a": 6.177, "c": 16.871}, "sites": [["Mn", "3a", 0, 0, 0], ["Cr", "3a", 0, 0, 0.1916], ["Cr", "3a", 0, 0, 0.6919], ["Hf", "3a", 0, 0, 0.5035], ["S", "9b", 0.0302, 0.6866, 0.2678], ["S", "9b", 0.0301, 0.3469, 0.7668]], "relaxed_in": "r²SCAN", "starting_structure": "a calculated one from the Alexandria database"}, "values": {"filled_shells": {"Mn 3d": {"electrons_per_atom": 5.3, "centre_eV": -2.74, "lower_mark_eV": -4.5, "upper_mark_eV": -0.7}, "Cr 3d": {"electrons_per_atom": 4.7, "centre_eV": -2.66, "lower_mark_eV": -5.5, "upper_mark_eV": -1.1}, "Hf 5d": {"electrons_per_atom": 2.6, "centre_eV": null, "lower_mark_eV": null, "upper_mark_eV": -1.4}, "S 3p": {"electrons_per_atom": 4.7, "centre_eV": -3.25, "lower_mark_eV": -5.3, "upper_mark_eV": -1.1}}, "shares_within_0.3_eV_of_the_valence_band_top_percent": {"S 3p": 53, "Mn 3d": 31, "Cr 3d": 7, "Hf 5d": 5, "the rest": 4}, "shares_within_0.3_eV_of_the_conduction_band_bottom_percent": {"Cr 3d": 59, "S 3p": 24, "Hf 5d": 6, "Mn 3d": 2, "the rest": 10}, "shares_of_the_highest_filled_state_percent": {"S 3p": 57, "Mn 3d": 31, "Cr 3d": 7, "Hf 5d": 2, "the rest": 4}, "shares_of_the_lowest_empty_state_percent": {"Cr 3d": 65, "S 3p": 20, "Hf 5d": 5, "Mn 3d": 1, "the rest": 9}, "other_spins_edge_below_the_valence_band_top_eV": 0.51, "other_spins_edge_above_the_conduction_band_bottom_eV": 0.57, "top_and_bottom_have_opposite_spins": true}, "ground_state": {"method": "r²SCAN", "program": "our DFT code", "energy_above_hull_meV_per_atom": 101, "magnetic_order": "ferrimagnetic"}, "notes_on_the_results": {"notes": ["Part of Hf 5d lies far down, among the s bands, which pull its lower mark down to −12.6 eV, and can pull its centre too, which comes out at −4.56 eV, so neither is given as a value.", "Energies are from the valence-band top, and states are counted down to −12 eV, or −17 for Cr 3d, Hf 5d and S 3p. A shell may have gaps between its marks, so its centre is a mean and needn't be a level. Weight in a distant band can pull a mark far out, and the centre too.", "The remaining notes are on the crystal's structure and ground state.", "Without a U, the gap in r²SCAN of a compound with moments on an open d shell can be several times too narrow."]}, "run_times": {"this_property": ["Our DFT code, r²SCAN single point with density of states (10 atoms, 6×6×6 k-mesh, 11×11×11 k-mesh for the density of states, spin-polarised): 65 s on 16 vCPUs (AMD EPYC)."]}}